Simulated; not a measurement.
{"formula": "MgV3O8", "space_group": "P2_1/c", "property": "band gap", "method": {"name": "HSE06, without phonons or spin–orbit coupling", "program": "dft", "known_error": "In our tests on seven magnetic oxides of Ti or V, HSE06's gap was 0.9 to 2.2 eV wider than the measured one."}, "notes": ["Excitations within a partly filled d shell can absorb light far below this gap.", "The remaining notes are on the crystal's structure and ground state.", "r²SCAN+U can choose the wrong magnetic order, or give one to a crystal that really has none.", "A U can give moments to a compound with one d electron that really has none, as it does the metal SrVO₃, and VO₂, whose ions really pair."], "caution": "The crystal's structure or ground state is in some doubt; see the notes after the results.", "structure": {"cell": {"a": 7.733, "b": 8.546, "c": 10.354, "beta": 119.47}, "sites": [["Mg", "4e", 0.2021, 0.1853, 0.3842], ["V", "4e", 0.2107, 0.5015, 0.1843], ["V", "4e", 0.2382, 0.6792, 0.8997], ["V", "4e", 0.2754, 0.5074, 0.6221], ["O", "4e", 0.1075, 0.1557, 0.7152], ["O", "4e", 0.1306, 0.6682, 0.2311], ["O", "4e", 0.1886, 0.5041, 0.007], ["O", "4e", 0.1887, 0.6666, 0.5154], ["O", "4e", 0.2034, 0.1526, 0.0235], ["O", "4e", 0.2151, 0.5032, 0.7642], ["O", "4e", 0.461, 0.0148, 0.8039], ["O", "4e", 0.4787, 0.6937, 0.9888]], "relaxed_in": "r²SCAN+U (U = 1 eV on V)", "starting_structure": "a calculated one from the Materials Project"}, "values": {"band_gap_eV": 2.94, "gap_type": "direct", "valence_top_at": "Γ", "conduction_bottom_at": "Γ", "least_direct_gap_eV": 2.94, "sizes_of_the_largest_moments_within_atomic_spheres_μB": {"V": 0.71, "O": 0.1}}, "ground_state": {"method": "r²SCAN+U", "program": "dft", "energy_above_hull_meV_per_atom": 3, "band_gap_eV": 1.61, "magnetic_order": "ferromagnetic", "kind_of_order_is_decided_in_this_method": false}, "notes_on_the_results": {"notes": ["Both edges belong to the majority spin.", "The remaining notes are on the crystal's structure and ground state.", "The magnetic order is undecided, since the lowest states are too close to rank with confidence."]}, "run_times": {"this_property": ["HSE06 single point with band energies (48 atoms, 18 k-points, bands at 6 k-points, spin-polarised): 2.2 min on 32 vCPUs (AMD EPYC)."]}}